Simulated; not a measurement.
{"step": "NH3* → NH2* + H*", "covered_by": "NH*, 10 in the cell, or 9.4 a nm²", "face": "Rh(211)", "about": "Part of a network of reactions for the thermal atomic layer deposition of Rh on itself. The slab was cut from the crystal at rev-vdW-DF2's lattice (a = 3.811 Å), and is 8.4 Å thick, with its lowest 50% of atoms held. It has (111) terraces three atoms wide, between (100) steps. In rev-vdW-DF2's tests of this slab with Cl, CO and an adatom, a finer k-mesh than the energies' moved an energy of adsorption by up to 0.02 eV (1.3%), a wider cell (where the site was the same) by 0.006 eV (0.4%), and more held layers by 0.03 eV (1.7%), where the percentages are of those energies' mean size. The clean slab has no moment in rev-vdW-DF2, but r²SCAN+rVV10 has a magnetic state that is 2 meV an atom lower, which isn't used.", "method": "Plane-wave PAW DFT in our DFT code. rev-vdW-DF2 made the structures and vibrations, from starts that learned potentials proposed, and r²SCAN+rVV10, optB88-vdW and RPBE are single points on those structures. optB88-vdW is close kin to rev-vdW-DF2, so their agreement shows little. RPBE has no dispersion, so it binds large fragments too weakly, to the slab and to each other. A star marks what is adsorbed. Energies are electronic, with no zero-point energy unless they say so. PET-MAD ran with D3 dispersion. The slab is Rh72, with its lowest 36 atoms held, in a cell of 1.07 nm² by 25 Å, with a dipole correction. Its k-mesh is 2×2 shifted for structures and 3×3 for energies, which are extrapolated from a Gaussian smearing of 0.2 eV. Each energy had a search for lower electronic states. rev-vdW-DF2's also tested for a magnet, and the other methods have spin only where it found one. In a bond or a structure the slab's atoms are marked (s) and the layer's (l), and z is from the slab's highest atom under the layer alone. Atoms count as bonded within 1.22 times the sum of their covalent radii plus 0.1 Å, and hollows of different stacking aren't told apart. Wavenumbers are with the slab held still, so by the reduced mass the stretch of a bond to one of its atoms is too low, by up to about half where that atom is much the lighter. The layer is held still too, so the stretch of a heavy atom's bond to one of its light atoms can be several times too low. The layer's copies are spectators, and whatever the equation names is added to them. Every structure has that same count, which stay whole on the slab but are arranged anew, and its energy is taken against the layer alone, as its own search arranged it, which needn't be the lowest way. What is added can squeeze the spectators into the rest of a small cell, which can cost more than on a wide face at this coverage. Only a metal atom that is added, bare or in a complex, may bond to spectators, and not if one of its ligands is their like. Any other bond to one counts as another species, and so as another step. Whether such a layer would form, or last at a process's temperature, isn't tested here. Each reactant and product is at its lowest found, in a cell of its own with the whole layer.", "the_layer_alone_in_rev-vdW-DF2": {"copies_by_their_bonds": {"N to 3 Rh": 6, "N to 4 Rh": 2, "N to 2 Rh": 2}}, "search": "The learned potential PET-MAD began 18 scans and 40 guesses with the bonds half made, tried tops in 64 further arrangements of the spectators, and refined the lowest. DFT tried 2 of its lowest paths, and a lower one may exist. Moves between sites, of the spectators too, are taken to be faster than the step.", "known_errors": ["Against 15 barriers of small molecules on Ru, Rh, Ir and NiAl, derived from measurements (three are those of functionals that match molecular beams, one of them RPBE), the mean absolute error was 0.41 eV (46% of the mean size) in rev-vdW-DF2, 0.50 (55%) in r²SCAN+rVV10, 0.35 (39%) in optB88-vdW and 0.16 (18%) in RPBE. On average rev-vdW-DF2 put the 7 from the gas 0.56 eV (77%) too low, the 5 splittings on the surface 0.29 eV (31%) too low and the 3 recombinations 0.28 eV (22%) too high. In rev-vdW-DF2, 29 differences between them of over 0.2 eV (0.87 on average) were 58% off, and 86% had the right sign. So rev-vdW-DF2 missed our pass mark (0.2 eV and 25%, with differences under 50% off and 85% right in sign). RPBE met it. Trends between faces are barely tested. No measured case had a halogen, a precursor or a large ligand, or was on Mo or a silicide.", "That check is of clean faces. Among spectators only two values were checked, water's binding among O on Ru and CO's barrier to burning among O on Rh (with 0.44 of a layer, against the measured 0.5), and the mean absolute error was 0.18 eV (20% of the mean size) in rev-vdW-DF2, 0.33 (37%) in r²SCAN+rVV10, 0.18 (21%) in optB88-vdW and 0.27 (30%) in RPBE. These are too few for a pass.", "A lower arrangement may exist. A fragment that is no step's reactant has seldom had such a start.", "Of 161 random states and tops on covered faces, a search twice as long from another seed found one lower by over 0.1 eV for 29 (18%), by 1.12 eV at most, and only a higher one for 25. It found one for 1 of the 2 that had none.", "In 14 random cases with no spin in the narrower cells, VASP's r²SCAN+rVV10 gave the saddles' heights over their two ends within 0.008 eV of this program's on average (1.0% of their mean size), and 0.04 eV at worst."], "outcome": "The top is a saddle that was converged on DFT's forces, with a negative curvature along its mode. DFT relaxations from its two sides gave the structures before and after it. Those could stop at 0.05 eV/Å, so either may be a shelf and no true minimum.", "top_above_the_reactants_eV": {"covered": {"rev-vdW-DF2": 1.2, "r²SCAN+rVV10": 1.2, "optB88-vdW": 1.15, "RPBE": 1.44, "range": "0.29 eV, 23% of their mean size (0.05 eV without RPBE)"}, "clean": {"rev-vdW-DF2": 0.86, "r²SCAN+rVV10": 0.86, "optB88-vdW": 0.91, "RPBE": 0.97}}, "top_above_the_free_molecule_eV": {"covered": {"rev-vdW-DF2": 0.68, "r²SCAN+rVV10": 0.64, "optB88-vdW": 0.59, "RPBE": 1.24, "range": "0.65 eV, 83% of their mean size (0.09 eV without RPBE)", "signs": "agree"}, "clean": {"rev-vdW-DF2": -0.34, "r²SCAN+rVV10": -0.47, "optB88-vdW": -0.29, "RPBE": 0.26}}, "top_above_the_products_eV": {"covered": {"rev-vdW-DF2": 1.15, "r²SCAN+rVV10": 1.4, "optB88-vdW": 1.02, "RPBE": 0.89, "range": "0.51 eV, 46% of their mean size (0.38 eV without RPBE)"}, "clean": {"rev-vdW-DF2": 1.21, "r²SCAN+rVV10": 1.29, "optB88-vdW": 1.23, "RPBE": 1.21}}, "reaction_energy_eV": {"covered": {"rev-vdW-DF2": 0.05, "r²SCAN+rVV10": -0.2, "optB88-vdW": 0.13, "RPBE": 0.55, "range": "0.75 eV, 323% of their mean size (0.33 eV without RPBE)", "signs": "differ"}, "clean": {"rev-vdW-DF2": -0.35, "r²SCAN+rVV10": -0.43, "optB88-vdW": -0.32, "RPBE": -0.24}}, "rise_of_the_top_from_the_clean_face_eV": {"rev-vdW-DF2": 1.02, "r²SCAN+rVV10": 1.1, "optB88-vdW": 0.88, "RPBE": 0.98, "range": "0.22 eV, 22% of their mean size (0.22 eV without RPBE)", "signs": "agree"}, "rates": {"about": "By transition-state theory, at kT/h over the highest in free energy of the top and the two sides, with no tunnelling, diffusion or count of equivalent paths. Where two fragments meet, a constant is per site, and is to be multiplied by both coverages. The adsorbate's atoms vibrate harmonically on a rigid slab, with imaginary modes and those under 50 cm⁻¹ raised to that, which understates the entropy of what is loosely bound. They leave out the layer's own vibrations and the entropy of its arrangements.", "°C": [200, 300, 400], "forward": {"rev-vdW-DF2_zero_point_change_to_the_top_eV": -0.15, "rev-vdW-DF2_prefactor_over_the_top_at_300_°C_per_s": "4.0e+11", "log10_rate_constant_per_s": {"rev-vdW-DF2": [0.4, 2.3, 3.7], "r²SCAN+rVV10": [0.5, 2.4, 3.8], "optB88-vdW": [1.0, 2.8, 4.1], "RPBE": [-2.1, 0.3, 1.9], "range": [3.1, 2.5, 2.2], "range_without_RPBE": [0.6, 0.5, 0.4]}}, "backward": {"rev-vdW-DF2_zero_point_change_to_the_top_eV": -0.06, "rev-vdW-DF2_prefactor_over_the_top_at_300_°C_per_s": "8.5e+12", "log10_rate_constant_per_s": {"rev-vdW-DF2": [1.2, 3.3, 4.8], "r²SCAN+rVV10": [-1.5, 1.1, 2.9], "optB88-vdW": [2.6, 4.5, 5.8], "RPBE": [4.0, 5.6, 6.7], "range": [5.5, 4.5, 3.8], "range_without_RPBE": [4.1, 3.4, 2.9]}}, "from_the_gas": {"about": "Of an ideal gas that is trapped at every collision, and then either leaves or takes this step, on 15 sites a nm². It assumes a free way to where the path begins, which may be a ready hole in the layer, so the real chance may be orders of magnitude lower.", "collisions_per_site_and_s_at_10_Pa": [20000.0, 18000.0, 16000.0], "log10_chance_per_collision_if_the_way_in_is_free": {"rev-vdW-DF2": [-9.8, -8.7, -7.8], "r²SCAN+rVV10": [-9.4, -8.3, -7.5], "optB88-vdW": [-8.9, -7.9, -7.2], "RPBE": [-15.8, -13.6, -12.0], "range": [6.9, 5.7, 4.8], "range_without_RPBE": [0.9, 0.8, 0.6]}}}, "in_rev-vdW-DF2": {"apart": {"NH3*": "it lies clear of the slab", "H*": "H to 2 Rh", "NH2*": "N to 2 Rh"}, "along_the_path": {"before": {"eV_against_the_top_on_the_structures_mesh": -1.21, "parting_N1–H4_Å": 1.03, "bonded": "N to 1 Rh"}, "top": {"eV_against_the_top_on_the_structures_mesh": 0.0, "parting_N1–H4_Å": 1.91, "bonded": "N to 1 Rh; H to 1 Rh"}, "after": {"eV_against_the_top_on_the_structures_mesh": -0.27, "parting_N1–H4_Å": 3.14, "bonded": "N to 1 Rh; H to 3 Rh"}}, "at_the_top": {"bonds_to_the_slab_Å": {"N1–Rh(s)": [2.05], "H4–Rh(s)": [1.64]}, "own_bonds_Å": {"N1–H2": 1.03, "N1–H3": 1.03}, "bader_charge_e": -0.24, "bader_charges_e": {"N1": -0.96, "H2": 0.32, "H3": 0.31, "H4": 0.08}, "work_function_eV": {"the_layer_alone": 3.76, "with_it": 3.69}, "wavenumbers_cm-1": "196i 205 288 438 592 676 728 792 1412 1490 3291 3393", "to_the_nearest_spectators_Å": ["H4–N(l) 2.34", "H4–N(l) 2.53", "N1–N(l) 2.65"], "structure_Å": "N1 0.00 0.00 1.63; H2 0.58 -0.75 2.04; H3 -0.59 0.36 2.40; H4 1.06 1.09 0.48; Rh(s) -1.18 -0.73 0.13; Rh(s) 2.25 1.39 -0.60; N(l) 2.76 -0.45 -0.03; N(l) 3.15 2.46 0.86; N(l) -1.66 1.23 -0.03"}}, "notes": ["NH3* is bound differently on the clean face (N to 1 Rh), so the two faces' values are of unlike states."], "run_times": ["a search for a fragment's layers with the learned potential PET-MAD (120 atoms): 2,578 s on 16 vCPUs (AMD EPYC).", "anneals by molecular dynamics, and relaxations with a learned potential, and not DFT (92 atoms): 80 s on one shared H100.", "relaxations with a learned potential, and not DFT (92 atoms): 1 s on one shared H100.", "rev-vdW-DF2 relaxation of a slab in our DFT code, 5 runs (92 atoms): 93 to 215 s each on 16 vCPUs (AMD EPYC).", "rev-vdW-DF2 single point on a slab in our DFT code, with a search for lower electronic states, 3 runs (92 to 96 atoms): 44 to 937 s each on 16 vCPUs (AMD EPYC, Intel Xeon).", "a search for a fragment's poses with the learned potential PET-MAD (76 atoms): 84 s on 16 vCPUs (Intel Xeon).", "a search for a step's saddles with the learned potential PET-MAD, 2 runs (76 to 96 atoms): 736 to 1,497 s each on 16 vCPUs (AMD EPYC, Intel Xeon).", "a search for a fragment's poses among spectators with the learned potential PET-MAD (96 atoms): 242 s on 16 vCPUs (AMD EPYC).", "rev-vdW-DF2 search for a saddle and its ends in our DFT code, with the learned potential PET-MAD choosing the steps (96 atoms): 1,170 s on 16 vCPUs (Intel Xeon).", "r²SCAN+rVV10 single point on a slab in our DFT code, with a search for lower electronic states, 2 runs (92 to 96 atoms): 275 to 468 s each on 16 vCPUs (AMD EPYC, Intel Xeon).", "optB88-vdW single point on a slab in our DFT code, with a search for lower electronic states, 2 runs (92 to 96 atoms): 163 to 213 s each on 16 vCPUs (AMD EPYC, Intel Xeon).", "RPBE single point on a slab in our DFT code, with a search for lower electronic states, 2 runs (92 to 96 atoms): 70 to 82 s each on 16 vCPUs (AMD EPYC, Intel Xeon).", "rev-vdW-DF2 force constants of an adsorbate by finite differences in our DFT code (96 atoms): 400 s on 16 vCPUs (AMD EPYC)."]}